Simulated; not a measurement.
{"formula": "CaMg(TeO3)2", "space_group": "C2/c", "property": "band gap", "method": {"name": "HSE06, without phonons or spin–orbit coupling, but for the values that name the coupling", "program": "dft", "known_error": "In our tests on crystals other than halides to which it gave 4 to 6 eV, HSE06 missed 14 measured band gaps by 0.4 eV on average, nearly always too narrow, and 28 edges of absorption by as much, either way."}, "notes": ["HSE06's band edges were sought on its k-mesh, at points where the ground state's bands lie at or near their edges, and where its own levels pointed to a narrower gap. So a place that symmetry doesn't fix is usually taken from those bands, and is only rough.", "The change that spin–orbit coupling makes to the gap is from HSE06 made self-consistent with it.", "Coordinates of k are in the reciprocal axes of the conventional cell."], "values": {"band_gap_eV": 4.41, "gap_type": "indirect", "valence_top_at": "Γ", "conduction_bottom_at": "zone-boundary point k = (0, 1, 0)", "least_direct_gap_eV": 4.55, "least_direct_gap_at": "near k = (0.91, 0, −0.32)", "band_gap_with_spin_orbit_eV": 4.4, "least_direct_gap_with_spin_orbit_eV": 4.54}, "structure": {"cell": {"a": 10.195, "b": 10.323, "c": 7.005, "beta": 116.17}, "sites": [["Ca", "4e", 0, 0.0597, 0.25], ["Mg", "4e", 0, 0.7418, 0.25], ["Te", "8f", 0.1951, 0.3622, 0.2709], ["O", "8f", 0.099, 0.1207, 0.6469], ["O", "8f", 0.1288, 0.367, 0.9789], ["O", "8f", 0.1912, 0.1829, 0.301]], "relaxed_in": "r²SCAN", "starting_structure": "a calculated one from the Alexandria database"}, "ground_state": {"method": "r²SCAN", "program": "dft", "energy_above_hull_meV_per_atom": 95, "band_gap_eV": 3.54, "band_gap_with_spin_orbit_eV": 3.53, "magnetic_order": "none"}, "run_times": {"this_property": ["HSE06 single point with band energies, 2 runs (20 atoms): 12 s (12 k-points, bands at 1 k-point) and 21 s (18 k-points, bands at 7 k-points) on 16 vCPUs (AMD EPYC).", "HSE06+SOC single point with band energies (20 atoms, 12 k-points, bands at 1 k-point): 44 s on 32 vCPUs (AMD EPYC).", "Together these used 32 vCPU-minutes."]}}